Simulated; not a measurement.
{"step": "SiBr3N(CH3)2* → N(CH3)2* + SiBr3*", "face": "ZrSi₂(021)", "about": "Part of a network of reactions for the thermal atomic layer deposition of ZrSi2 on itself. The slab was cut from the crystal at rev-vdW-DF2's lattice (a = 3.698, b = 14.789, c = 3.674 Å), and is 8.9 Å thick, with its lowest 56% of atoms held and Si outermost. In rev-vdW-DF2 it had the lowest surface energy, by only 2.8%, of 36 endings of 9 low-index faces that aren't polar, each in its smallest cell, at chemical potentials midway between those of the film's equilibria with its two neighbouring solids. In rev-vdW-DF2's tests of this slab with Cl, CO and an adatom, a finer k-mesh than the energies' moved an energy of adsorption by up to 0.02 eV (1.3%), a wider cell (where the site was the same) by 0.03 eV (2.3%), and more held layers by 0.10 eV (7.1%), where the percentages are of those energies' mean size. By rev-vdW-DF2's static energies this ending would take up more Si even at the film's Si-poor limit, so a lone fragment here binds to a face that would probably be partly covered.", "method": "Plane-wave PAW DFT in our DFT code. rev-vdW-DF2 made the structures and vibrations, from starts that learned potentials proposed, and r²SCAN+rVV10, optB88-vdW and RPBE are single points on those structures. optB88-vdW is close kin to rev-vdW-DF2, so their agreement shows little, and RPBE has no dispersion, so it binds large fragments too weakly. A star marks what is adsorbed. Each fragment is alone in its cell on a clean face, where a film that grows is crowded and rough. Energies are electronic, with no zero-point energy unless they say so. The slab is Zr18Si36, with its lowest 30 atoms held, in a cell of 0.92 nm² by 27.5 Å, with a dipole correction. Its k-mesh is 2×2 shifted for structures and 3×3 for energies, which are extrapolated from a Gaussian smearing of 0.2 eV. Each energy had a search for lower electronic states. rev-vdW-DF2's also tested for a magnet, and the other methods have spin only where it found one. Wavenumbers are with the slab held still, so by the reduced mass the stretch of a bond to one of its atoms is too low, by up to about half where that atom is much the lighter. Reactants and products are each at their lowest found, and apart, from runs that aren't among those timed here. For a metal complex that any cycle doses, a whole silane, H2, O2, O3 and N2O, that is only among the forms in which it lands from the gas. Free molecules and solids were relaxed in rev-vdW-DF2 too, in cells and meshes of their own, and each method has one cutoff for them and the slab. Atoms count as bonded within 1.22 times the sum of their covalent radii plus 0.1 Å, and hollows of different stacking aren't told apart.", "search": "The learned potential PET-MAD began 36 scans and 80 guesses with the bonds half made, and refined the lowest, which it also tried at 24 other places. Another learned potential climbed from 32 copies of the lowest tops. DFT tried 1 of the lowest paths, and a lower one may exist. Moves between sites and conformers are taken to be faster than the step. One calculator jumped between all these structures, which is the likely cause of any warning on its trajectory's energy.", "known_errors": ["Against 15 barriers of small molecules on Ru, Rh, Ir and NiAl, derived from measurements (three are those of functionals that match molecular beams, one of them RPBE), the mean absolute error was 0.41 eV (46% of the mean size) in rev-vdW-DF2, 0.50 (55%) in r²SCAN+rVV10, 0.35 (39%) in optB88-vdW and 0.16 (18%) in RPBE. On average rev-vdW-DF2 put the 7 from the gas 0.56 eV (77%) too low, the 5 splittings on the surface 0.29 eV (31%) too low and the 3 recombinations 0.28 eV (22%) too high. In rev-vdW-DF2, 29 differences between them of over 0.2 eV (0.87 on average) were 58% off, and 86% had the right sign. So rev-vdW-DF2 missed our pass mark (0.2 eV and 25%, with differences under 50% off and 85% right in sign). RPBE met it. Trends between faces are barely tested. No measured case had a halogen, a precursor or a large ligand, or was on Mo or a silicide.", "A random 162 steps were searched again on PET-MAD alone, about three times as hard and from another seed. In rev-vdW-DF2 its top was over 0.1 eV lower (about 14% of a typical barrier) in 24, and that much higher in 11. Only 10 of the lower ones were converged saddles that lead to the products, and those were at most 0.5 eV lower.", "As a test of the program alone, VASP made r²SCAN+rVV10 single points on the same structures for 1099 steps of smaller fragments without spin. Its barriers differed from our DFT code's by a mean 0.004 eV (0.6% of their mean size), and by at most 0.03."], "outcome": "On the lowest proposed path DFT couldn't converge this step's saddle, so the barrier is only an estimate, which may be too high or too low. The top is no stationary point: DFT relaxed it with its reacting coordinates held where PET-MAD's path was highest, and with springs on any other bond within the adsorbate that was about to part. ", "reaction_energy_eV": {"rev-vdW-DF2": -1.39, "r²SCAN+rVV10": -1.47, "optB88-vdW": -1.28, "RPBE": -0.94, "range": "0.53 eV, 42% of their mean size (0.19 eV without RPBE)", "signs": "agree"}, "in_rev-vdW-DF2": {"apart": {"SiBr3N(CH3)2*": "no bond to the slab", "SiBr3*": "Br to 1 Zr; Si to 1 Si", "N(CH3)2*": "N to 1 Si and 1 Zr"}, "at_the_top": {"bonds_to_the_slab_Å": {"N5–Si(s)": [1.91], "Br11–Zr(s)": [2.97], "Br13–Zr(s)": [2.96]}, "own_bonds_Å": {"C1–N5": 1.49, "N5–C6": 1.49, "N5–Si10": 2.15, "Si10–Br11": 2.44, "Si10–Br12": 2.4, "Si10–Br13": 2.44}, "bader_charge_e": -1.02, "bader_charges_e": {"C1": 0.26, "N5": -1.37, "C6": 0.26, "Si10": 1.36, "Br11": -0.56, "Br12": -0.56, "Br13": -0.56}, "work_function_eV": {"clean": 4.95, "with_it": 5.06}, "d_band_centre_of_the_bonded_atoms_when_clean_eV": 1.29, "largest_move_of_a_slab_atom_Å": 0.18, "wavenumbers_cm-1": "44i 29 51 58 64 65 87 102 113 117 127 196 215 223 228 246 254 282 297 372 459 857 994 1051 1083 1116 1190 1371 1395 1415 1425 1434 1442 2907 2909 2966 2967 3021 3023", "structure_Å": "C1 0.00 0.00 2.63; H2 0.87 -0.60 2.32; H3 -0.92 -0.49 2.27; H4 -0.03 0.04 3.73; N5 0.11 1.38 2.08; C6 1.35 1.99 2.63; H7 1.28 2.01 3.73; H8 2.23 1.40 2.34; H9 1.46 3.02 2.26; Si10 -1.48 2.45 3.05; Br11 -3.15 1.33 1.67; Br12 -3.05 3.55 4.49; Br13 -1.06 4.42 1.66; Si(s) 0.12 1.38 0.17; Zr(s) -2.40 0.86 -1.17; Zr(s) -0.35 3.91 -1.17"}}, "notes": ["SiBr3N(CH3)2* is taken as it lands from the gas, with no full bond from its Si to the slab. A form with one may be much lower, and may be the one in which it lands on another face.", "In RPBE the reactant lies above the free molecule at this structure, so that method's rates here mean little."], "run_times": ["a search for a fragment's poses with the learned potential PET-MAD (67 atoms): 498 s on 16 vCPUs (AMD EPYC).", "a search for a step's saddles with the learned potential PET-MAD (67 atoms): 2,604 s on 16 vCPUs (AMD EPYC).", "rev-vdW-DF2 search for a saddle and its ends in our DFT code, with the learned potential PET-MAD choosing the steps (67 atoms): 1,625 s on 16 vCPUs (AMD EPYC).", "rev-vdW-DF2 relaxation of a slab in our DFT code (54 atoms): 18 s on 16 vCPUs (AMD EPYC).", "rev-vdW-DF2 single point on a slab in our DFT code, with a search for lower electronic states, 3 runs (54 to 67 atoms): 10 to 330 s each on 16 vCPUs (AMD EPYC, Intel Xeon).", "r²SCAN+rVV10 single point on a slab in our DFT code, with a search for lower electronic states, 2 runs (54 to 67 atoms): 82 to 227 s each on 16 vCPUs (AMD EPYC, Intel Xeon).", "optB88-vdW single point on a slab in our DFT code, with a search for lower electronic states, 2 runs (54 to 67 atoms): 35 to 75 s each on 16 vCPUs (AMD EPYC, Intel Xeon).", "RPBE single point on a slab in our DFT code, with a search for lower electronic states, 2 runs (54 to 67 atoms): 19 to 42 s each on 16 vCPUs (AMD EPYC, Intel Xeon).", "searches for saddles and their ends with a learned potential, and not DFT (67 atoms): 35 s on one shared H100.", "rev-vdW-DF2 force constants of an adsorbate by finite differences in our DFT code, 3 runs (67 atoms): 293 to 429 s each on 16 vCPUs (AMD EPYC, Intel Xeon)."]}